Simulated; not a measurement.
{"formula": "La2CoNi3Sb4", "space_group": "P-4m2", "property": "magnetic ground state among collinear orders", "method": {"name": "r²SCAN", "program": "dft", "known_error": "On metals of V to Ni other than oxides and halides in our tests, it told rightly whether a magnet has a net moment or is an antiferromagnet in 82 of 96, made strong magnets' net moments 14% too large on average, and gave moments to 13 of 22 that have no magnetic order. Its competing phases and elements may have used any of our builds. Put on one zero, their energies agreed within 0.13 meV per atom in nine of ten, but about one magnetic run in fifty ended in another state."}, "notes": ["The moments are spins alone, and a site's is that within a sphere whose radius is about 0.4 of its atom's shortest bond.", "A label such as Ni1 counts that element's sites, in the structure's order.", "The values with spin–orbit coupling rest on a further run, with no atom moved and the spins started along c. All the others leave it out.", "r²SCAN puts the magnetic metals Cr, Fe and Co too low in energy beside many of their compounds, so one that has been made can seem unstable, most of all where that element is among its competing phases.", "Plain r²SCAN's moments in the antiferromagnetic metals that we tested were about right where the measured ones are large, but 1 to 2 μB too high where those are about 2 μB or less. Plain r²SCAN also gives moments, small or large, to many metals that have no magnetic order."], "caution": "Some of these results are doubtful; see the notes after them.", "values": {"magnetic_order": "antiferromagnetic", "kind_of_order_is_decided_in_this_method": false, "net_moment_μB_per_formula_unit": 0.0, "site_moments_μB": {"La": [0.03, -0.03], "Co": [1.6, -1.6], "Ni1": [0.29, -0.29]}, "with_spin_orbit": {"sizes_of_spin_moments_μB": {"Co": 1.6, "Ni": {"from": 0.01, "to": 0.29}}}, "without_it_on_the_same_k_points": {"sizes_of_spin_moments_μB": {"Co": 1.6, "Ni": {"from": 0.01, "to": 0.29}}}, "list_of_orders": [{"order": "the ground state's order (spins opposed in none of the Co–Co pairs at 4.49 Å and all at 10.11 Å)", "energy_meV_per_magnetic_atom": -0.3}, {"order": "spins opposed in none of the Co–Co pairs at 4.49 Å and half at 10.11 Å", "energy_meV_per_magnetic_atom": -0.1}, {"order": "parallel spins", "energy_meV_per_magnetic_atom": 0}, {"order": "spins opposed in 1/4 of the Co–Co pairs at 4.49 Å and none at 10.11 Å", "energy_meV_per_magnetic_atom": 25}, {"order": "spins opposed in all of the Co–Co pairs at 4.49 Å and all at 10.11 Å", "energy_meV_per_magnetic_atom": 43}]}, "structure": {"cell": {"a": 4.493, "c": 10.088}, "sites": [["La", "2g", 0, 0.5, 0.24], ["Co", "1a", 0, 0, 0], ["Ni", "1b", 0.5, 0.5, 0], ["Ni", "2g", 0, 0.5, 0.6192], ["Sb", "1c", 0.5, 0.5, 0.5], ["Sb", "1d", 0, 0, 0.5], ["Sb", "2g", 0, 0.5, 0.8702]], "relaxed_in": "r²SCAN", "starting_structure": "a calculated one from the Alexandria database"}, "ground_state": {"method": "r²SCAN", "program": "dft", "energy_above_hull_meV_per_atom": 32}, "notes_on_the_results": {"notes": ["By their coarse meshes of k-points, the list's energies can be several meV off.", "The magnetic order is undecided, since the lowest states are too close to rank with confidence. One of them has a net moment of 1.6 μB per formula unit, and the values are for another. Spins are parallel out to 10.05 Å, and opposed in all of the Co–Co pairs at 10.09 Å and in all at 11.04 Å. The spins form alternating (001) layers, 10.1 Å apart.", "This is the lowest state found from nine collinear starts. The list's distances and energies, per Co, are from rougher runs with fewer k-points, on the structure relaxed from parallel spins. With the two compared states relaxed and with the full k-points, this state lies 0.6 meV per Co below parallel spins. The list leaves out further states, from +43 up."]}}